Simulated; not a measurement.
{"formula": "Li2SeO4·H2O", "space_group": "P2_1", "property": "large polarons", "method": {"name": "r²SCAN, by Fröhlich's model and Feynman's solution of it, from the band masses, the Born charges and the vibrations at Γ", "program": "dft", "known_error": "In our tests on six simple semiconductors and halides, the electrons' coupling lay within 20% of the value that follows from measurements in five (listed by Devreese, arXiv:cond-mat/0004497) and was half of it in CuCl (whose measured phonon we took from memory), and holes, edges of d or f bands and compounds of Pb, Bi or Po weren't tested."}, "notes": ["Spin–orbit coupling is left out. Where an edge is made of the levels of Se, other than s levels, it can change that carrier's mass severalfold, and the other values change with the mass.", "Masses are in electron masses, at the polar phonons' energy from each band edge, and α is the Fröhlich coupling. The model leaves out short-range forces, which can trap a carrier whatever its α.", "Here k is in the reciprocal vectors of the cell that is given.", "The remaining notes are on the crystal's structure and ground state.", "The gap in r²SCAN is typically 20 to 30% too narrow, by our tests."], "structure": {"cell": {"a": 5.588, "b": 4.98, "c": 8.411, "beta": 107.28}, "sites": [["Li", "2a", 0.0607, 0, 0.3975], ["Li", "2a", 0.1843, 0.5114, 0.003], ["H", "2a", 0.4574, 0.8762, 0.3215], ["H", "2a", 0.5086, 0.115, 0.4509], ["Se", "2a", 0.2175, 0.012, 0.7924], ["O", "2a", 0.0542, 0.1336, 0.6107], ["O", "2a", 0.109, 0.1399, 0.9379], ["O", "2a", 0.1795, 0.6835, 0.7894], ["O", "2a", 0.4085, 0.9549, 0.4133], ["O", "2a", 0.4884, 0.5957, 0.1738]], "relaxed_in": "r²SCAN", "starting_structure": "a measured one from the Crystallography Open Database"}, "values": {"electron_frohlich_coupling": 2.93, "electron_polaron_binding_meV": 198, "electron_polaron_mass_m_e": 1.4, "hole_frohlich_coupling": 14.0, "hole_polaron_binding_meV": null, "hole_polaron_mass_m_e": null, "mean_longitudinal_polar_phonon_meV": 65}, "ground_state": {"method": "r²SCAN", "program": "dft", "energy_above_hull_meV_per_atom": 2, "magnetic_order": "none"}, "notes_on_the_results": {"notes": ["ε∞ is 2.35 and ε₀ is 5.07, and 1/ε∞ − 1/ε₀, as a mean over directions, is 0.227. The longitudinal polar modes that screen most lie between 22 and 116 meV. One mean stands for them only roughly.", "Electrons, at Γ: the conductivity mass is 0.73, and α uses ⟨√m⟩² = 0.71. Summed over the polar modes, α is 2.93, and with a mean phonon of 65 meV the length √(ħ/2mω) is 9.1 Å. The polaron is bound by 198 meV, and its mass is 1.4.", "Holes, at the zone-boundary point k = (0.5, 0, −0.5): the conductivity mass is 16, and α uses ⟨√m⟩² = 16. Summed over the polar modes, α is 13.98, and with a mean phonon of 64 meV the length √(ħ/2mω) is 1.9 Å. The polaron is bound by 1510 meV, and its mass is 17000. With the band's anisotropy, the coupling adds to the polaron's mass, to first order, as α = 19.13 would in a round band. By direction and band, the masses run from about 3.4 to 190 or more, so one mass stands for them only roughly. The polaron's binding and mass count as no value, since so strongly coupled a carrier may well trap itself and hop, which a large polaron's model doesn't describe. Many carriers would lie further from the edge than the band was followed, so the conductivity mass and the polaron's mass are rough.", "Each band within 0.12 eV of an edge is calculated out to 0.4 Å⁻¹ from it, and interpolated smoothly between the calculated directions. The conductivity mass is from the carriers' mean squared speed in those bands, by Boltzmann's weights. Their kT is set to two fifths of the phonons' energy, so that a parabolic band's current would be carried at that energy.", "For the coupling and the range of masses, a band is taken as a parabola in each direction, which understates α and the polaron's mass where it flattens further out. Where it doesn't reach the phonons' energy, the parabola is fitted where it comes nearest to that, and is rough. In the coupling, a split-off band counts by its Boltzmann factor at 300 K, or is left out if it's over 0.04 eV away and flat in some direction. A polaron's mass is the conductivity mass times the factor that Feynman's whole solution gives for the ellipsoid that best fits its band."]}, "run_times": {"this_property": ["r²SCAN DFPT Γ-point phonons, permittivity and Born charges with their ground state (20 atoms, 48 k-points, further k-points of its own for the field's response): 46 s on 16 vCPUs (AMD EPYC).", "r²SCAN single point with band energies, 2 runs (20 atoms, 48 k-points, bands at 105 k-points): 11 to 14 s each on 16 vCPUs (AMD EPYC).", "r²SCAN single point with band energies, 2 runs (20 atoms, 48 k-points): 12 s (bands at 10 k-points) and 19 s (bands at 20 k-points) on 4 vCPUs (AMD EPYC).", "Together these used 21 vCPU-minutes."]}}